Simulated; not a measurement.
{"step": "Ta(N(CH3)2)(NH)* + H* → Ta(NH)* + HN(CH3)2*", "face": "ε-TaN(10-11)", "about": "Part of a network of reactions for the thermal atomic layer deposition of TaN on itself. The slab was cut from the crystal at rev-vdW-DF2's lattice (a = 5.210, c = 2.913 Å), and is 9.2 Å thick, with its lowest 58% of atoms held and N outermost. In rev-vdW-DF2 it had the lowest surface energy of 12 endings with the film's own formula, of 4 low-index faces that aren't polar, each in its smallest cell. In rev-vdW-DF2's tests of this slab with Cl, CO and an adatom, a finer k-mesh than the energies' moved an energy of adsorption by up to 0.02 eV (0.7%), a wider cell (where the site was the same) by 0.006 eV (0.3%), and more held layers by 0.03 eV (1.1%), where the percentages are of those energies' mean size. Vibrations are taken on a rigid slab, so by the reduced mass the stretch of a bond to one of its N, other than H's, can be a quarter or more too low. The film is taken to be this form of the crystal, though it may grow in another, or be amorphous.", "method": "Plane-wave PAW DFT in our DFT code. rev-vdW-DF2 made the structures and vibrations, from starts that learned potentials proposed, and r²SCAN+rVV10, optB88-vdW and RPBE are single points on those structures. optB88-vdW is close kin to rev-vdW-DF2, so their agreement shows little, and RPBE has no dispersion, so it binds large fragments too weakly. A star marks what is adsorbed. Each fragment is alone in its cell on a clean face, where a film that grows is crowded and rough. Energies are electronic, with no zero-point energy unless they say so. The slab is Ta48N48, with its lowest 56 atoms held, in a cell of 1.12 nm² by 27.5 Å, with a dipole correction. Its k-mesh is 2×2 shifted for structures and 3×3 shifted for energies, which are extrapolated from a Gaussian smearing of 0.2 eV. Each energy had a search for lower electronic states. rev-vdW-DF2's also tested for a magnet, and the other methods have spin only where it found one. Wavenumbers are with the slab held still, so by the reduced mass the stretch of a bond to one of its atoms is too low, by up to about half where that atom is much the lighter. Reactants and products are each at their lowest found, and apart, from runs that aren't among those timed here. Atoms count as bonded within 1.22 times the sum of their covalent radii plus 0.1 Å, and hollows of different stacking aren't told apart.", "search": "The learned potential PET-MAD began 18 scans and 40 guesses with the bonds half made, and refined the lowest. Another learned potential climbed from 32 copies of the lowest tops. DFT tried 1 of the lowest paths, and a lower one may exist. Moves between sites and conformers are taken to be faster than the step. One calculator jumped between all these structures, which is the likely cause of any warning on its trajectory's energy.", "known_errors": ["Against 15 barriers of small molecules on Ru, Rh, Ir and NiAl, derived from measurements (three are those of functionals that match molecular beams, one of them RPBE), the mean absolute error was 0.41 eV (46% of the mean size) in rev-vdW-DF2, 0.50 (55%) in r²SCAN+rVV10, 0.35 (39%) in optB88-vdW and 0.16 (18%) in RPBE. On average rev-vdW-DF2 put the 7 from the gas 0.56 eV (77%) too low, the 5 splittings on the surface 0.29 eV (31%) too low and the 3 recombinations 0.28 eV (22%) too high. In rev-vdW-DF2, 29 differences between them of over 0.2 eV (0.87 on average) were 58% off, and 86% had the right sign. So rev-vdW-DF2 missed our pass mark (0.2 eV and 25%, with differences under 50% off and 85% right in sign). RPBE met it. Trends between faces are barely tested. No measured case had a halogen, a precursor or a large ligand, or was on Mo or a silicide.", "In all 26 whole reactions that were checked against tabulated enthalpies (of metal halides, carbonyls and RuO₄), all four methods put the way from the gaseous precursor to the film too far uphill, by a mean 1.6 to 1.9 eV a molecule (47% to 57% of the mean size). Their spread doesn't show this error, and how it's shared among the steps is unknown.", "A random 162 steps were searched again on PET-MAD alone, about three times as hard and from another seed. In rev-vdW-DF2 its top was over 0.1 eV lower (about 14% of a typical barrier) in 24, and that much higher in 11. Only 10 of the lower ones were converged saddles that lead to the products, and those were at most 0.5 eV lower.", "As a test of the program alone, VASP made r²SCAN+rVV10 single points on the same structures for 1099 steps of smaller fragments without spin. Its barriers differed from our DFT code's by a mean 0.004 eV (0.6% of their mean size), and by at most 0.03."], "outcome": "The top is a saddle that was converged on DFT's forces, with a negative curvature along its mode. DFT relaxations from its two sides gave the structures before and after it. Those could stop at 0.05 eV/Å, so either may be a shelf and no true minimum. It's the highest point of a path of several stages, not all of which DFT followed.", "top_above_the_reactants_eV": {"rev-vdW-DF2": 2.09, "r²SCAN+rVV10": 2.26, "optB88-vdW": 2.11, "RPBE": 2.0, "range": "0.26 eV, 12% of their mean size (0.17 eV without RPBE)"}, "reaction_energy_eV": {"rev-vdW-DF2": 1.04, "r²SCAN+rVV10": 1.16, "optB88-vdW": 1.03, "RPBE": 0.81, "range": "0.35 eV, 35% of their mean size (0.13 eV without RPBE)", "signs": "agree"}, "rates": {"about": "By transition-state theory, at kT/h over the highest in free energy of the top and the two sides, with no tunnelling, diffusion or count of equivalent paths. Where two fragments meet, a constant is per site, and is to be multiplied by both coverages. The adsorbate's atoms vibrate harmonically on a rigid slab, with imaginary modes and those under 50 cm⁻¹ raised to that, which understates the entropy of what is loosely bound.", "°C": [200, 300, 400], "forward": {"rev-vdW-DF2_zero_point_change_to_the_top_eV": -0.02, "rev-vdW-DF2_prefactor_over_the_top_at_300_°C_per_s": "3.2e+13", "log10_rate_constant_per_s": {"rev-vdW-DF2": [-8.7, -4.7, -2.0], "r²SCAN+rVV10": [-10.4, -6.2, -3.2], "optB88-vdW": [-8.9, -4.9, -2.1], "RPBE": [-7.7, -3.9, -1.3], "range": [2.7, 2.3, 1.9], "range_without_RPBE": [1.7, 1.5, 1.2]}}, "backward": {"rev-vdW-DF2_zero_point_change_to_the_top_eV": -0.19, "rev-vdW-DF2_prefactor_over_the_top_at_300_°C_per_s": "4.9e+12", "log10_rate_constant_per_s": {"rev-vdW-DF2": [3.4, 5.1, 6.3], "r²SCAN+rVV10": [2.9, 4.7, 5.9], "optB88-vdW": [3.0, 4.8, 6.0], "RPBE": [1.9, 3.9, 5.2], "range": [1.5, 1.2, 1.1], "range_without_RPBE": [0.5, 0.4, 0.4]}}}, "in_rev-vdW-DF2": {"apart": {"Ta(N(CH3)2)(NH)*": "Ta to 1 N and 4 Ta; N to 1 Ta (×2)", "H*": "H to 2 Ta", "Ta(NH)*": "Ta to 1 N and 4 Ta; N to 2 Ta", "HN(CH3)2*": "N to 1 Ta"}, "along_the_path": {"before": {"eV_against_the_top_on_the_structures_mesh": -1.79, "parting_Ta1–N6_Å": 2.14, "forming_N6–H13_Å": 2.41, "bonded": "Ta to 1 N and 4 Ta; N to 1 Ta (×2); H to 2 Ta"}, "top": {"eV_against_the_top_on_the_structures_mesh": 0.0, "parting_Ta1–N6_Å": 2.29, "forming_N6–H13_Å": 1.22, "bonded": "Ta to 1 N and 4 Ta; N to 1 Ta (×2); H to 1 Ta"}, "after": {"eV_against_the_top_on_the_structures_mesh": -0.69, "parting_Ta1–N6_Å": 2.28, "forming_N6–H13_Å": 1.03, "bonded": "Ta to 1 N and 4 Ta; N to 2 Ta"}}, "at_the_top": {"bonds_to_the_slab_Å": {"Ta1–N(s)": [2.18], "Ta1–Ta(s)": [2.77, 2.89, 2.96, 3.29], "N6–Ta(s)": [2.46], "N11–Ta(s)": [2.07], "H13–Ta(s)": [2.01]}, "own_bonds_Å": {"Ta1–N6": 2.29, "C2–N6": 1.49, "N6–C7": 1.49, "Ta1–N11": 1.98, "N6–H13": 1.22}, "bader_charge_e": -0.28, "bader_charges_e": {"Ta1": 1.07, "C2": 0.27, "N6": -1.07, "C7": 0.27, "N11": -1.43}, "work_function_eV": {"clean": 4.28, "with_it": 3.27}, "d_band_centre_of_the_bonded_atoms_when_clean_eV": 0.9, "largest_move_of_a_slab_atom_Å": 0.21, "wavenumbers_cm-1": "534i 73 91 96 118 133 153 166 172 197 235 271 409 497 566 616 624 728 860 948 1001 1076 1112 1144 1194 1378 1406 1417 1418 1433 1438 1585 2912 2914 2992 2994 3038 3048 3347", "structure_Å": "Ta1 0.00 0.00 1.19; C2 -2.03 -2.01 2.45; H3 -1.99 -1.34 3.32; H4 -2.75 -1.64 1.71; H5 -2.35 -3.02 2.77; N6 -0.67 -2.09 1.83; C7 0.31 -2.68 2.79; H8 1.30 -2.70 2.34; H9 0.32 -2.07 3.71; H10 0.00 -3.71 3.04; N11 -0.80 1.81 1.17; H12 -1.65 2.09 1.69; H13 -0.89 -3.07 1.13; Ta(s) 1.20 0.36 -1.27; Ta(s) -2.21 0.29 -0.76; Ta(s) -0.04 2.85 -0.45; Ta(s) -0.13 -2.30 -0.55; N(s) 1.52 -1.18 0.17"}}, "run_times": ["a search for a fragment's poses with the learned potential PET-MAD (108 atoms): 855 s on 16 vCPUs (AMD EPYC).", "a search for a step's saddles with the learned potential PET-MAD (109 atoms): 2,097 s on 16 vCPUs (AMD EPYC).", "rev-vdW-DF2 search for a saddle and its ends in our DFT code, with the learned potential PET-MAD choosing the steps (109 atoms): 3,384 s on 16 vCPUs (Intel Xeon).", "rev-vdW-DF2 relaxation of a slab in our DFT code (96 atoms): 72 s on 16 vCPUs (AMD EPYC).", "rev-vdW-DF2 single point on a slab in our DFT code, with a search for lower electronic states, 3 runs (96 to 109 atoms): 88 to 940 s each on 16 vCPUs (AMD EPYC, Intel Xeon).", "r²SCAN+rVV10 single point on a slab in our DFT code, with a search for lower electronic states, 2 runs (96 to 109 atoms): 280 to 359 s each on 16 vCPUs (AMD EPYC).", "optB88-vdW single point on a slab in our DFT code, with a search for lower electronic states, 2 runs (96 to 109 atoms): 127 to 409 s each on 16 vCPUs (Intel Xeon).", "RPBE single point on a slab in our DFT code, with a search for lower electronic states, 2 runs (96 to 109 atoms): 103 to 403 s each on 16 vCPUs (Intel Xeon).", "searches for saddles and their ends with a learned potential, and not DFT (109 atoms): 24 s on one shared H100.", "rev-vdW-DF2 force constants of an adsorbate by finite differences in our DFT code, 3 runs (109 atoms): 723 to 929 s each on 16 vCPUs (AMD EPYC)."]}